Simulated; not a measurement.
{"formula": "Li6MgPb2", "space_group": "P-3m1", "property": "plasma frequency and Fermi velocity", "method": {"name": "r²SCAN", "program": "The DFT code and BoltzTraP2 26.3.1", "known_error": "In our tests on 28 metals, its plasma frequencies missed the measured ones by 13% in the median and were mostly too high, most of all in the magnets Fe and FeSn, at 1.7 and 2.6 times the measured."}, "notes": ["BoltzTraP2 interpolated the bands from 377 irreducible k-points. The sums over the Fermi surface are at 300 K, without spin–orbit coupling. The plasma frequency is Drude's, unscreened. All electrons are taken to have one mean free path λ, which isn't calculated. Correlations that make electrons heavier are left out."], "structure": {"cell": {"a": 4.766, "c": 8.576}, "sites": [["Li", "2c", 0, 0, 0.3258], ["Li", "2d", "1/3", "2/3", 0.1096], ["Li", "2d", "1/3", "2/3", 0.4295], ["Mg", "1a", 0, 0, 0], ["Pb", "2d", "1/3", "2/3", 0.7665]], "relaxed_in": "r²SCAN", "starting_structure": "a calculated one from the Alexandria database"}, "values": {"plasma_frequency_eV": 3.13, "rms_fermi_velocity_1e5_m_per_s": 6.32, "resistivity_times_mean_free_path_1e-16_ohm_m2": 32.7, "lowest_plasma_frequency_eV": 2.63, "highest_plasma_frequency_eV": 3.35, "resistivity_times_mean_free_path_along_best_axis_1e-16_ohm_m2": 28.8, "resistivity_times_mean_free_path_along_worst_axis_1e-16_ohm_m2": 45.2}, "ground_state": {"method": "r²SCAN", "program": "dft", "energy_above_hull_meV_per_atom": 24, "magnetic_order": "none"}, "notes_on_the_results": {"notes": ["The plasma frequency is 3.35 eV in the ab plane and 2.63 along c, with a root mean square of 3.13. On their own k-mesh, these sums have 0.18 states per eV and atom at the Fermi level.", "The resistivity times λ is 28.8 × 10⁻¹⁶ Ω m² in the ab plane and 45.2 along c, with a harmonic mean of 32.7.", "The remaining notes are on the crystal's structure and ground state.", "The crystal lies 24 meV per atom above another structure of this formula, one from our own calculations in space group P3m1."]}, "run_times": {"this_property": ["r²SCAN single point with band energies, 5 runs (9 atoms, 320 k-points): from 7 s (bands at 69 k-points) to 15 s (bands at 320 k-points) on 4 vCPUs, summing to 59 s.", "BoltzTraP2, band interpolation and Boltzmann transport, 3 runs (9 atoms, 7 bands): from 10 s (69 irreducible k-points) to 13 s (377 irreducible k-points) on 4 vCPUs (AMD EPYC), summing to 35 s.", "Together these used 6.3 vCPU-minutes."]}}